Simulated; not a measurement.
{"property": "how strain changes a hop's barrier", "host": "rock-salt MgO", "formula": "MgO", "defect": "Ni on a site of Mg paired with a vacancy of Mg", "symbol": "Ni_Mg–v_Mg", "method": "Plane-wave PAW DFT, in a supercell of 160 sites with one k-point away from Γ, Gaussian smearing of 0.01 eV and no symmetry, at 0 K and without vibrations, dispersion or spin–orbit coupling. The starts are the lowest form and the highest saddle of the lowest path for long-range travel that a search with elastic bands had found in r²SCAN, without strain and with an older build. That path keeps the vacancy within 4.3 Å of the guest. r²SCAN relaxed the atoms to 0.005 eV/Å without strain, and to 0.01 at each strain of the series. The saddle, to twice those forces, came from a minimum-mode search that tested its curvature and order once but not its ends, and was mostly followed by relaxations across that mode and our own Newton steps along it. HSE06 and PBEsol each moved the atoms again, without strain. Each method has its own lattice and elastic constants, and its cutoff's middle is 570 eV in r²SCAN, 510 eV in HSE06 and 510 eV in PBEsol. Each relaxed cell was searched for lower electronic states, with an open shell's net spin held. A strained one starts from the unstrained structure and magnetic order, so another form may come lower under strain. Dipoles come from the stress less the perfect supercell's, averaged over the defect's own symmetry. Charged formation energies have Kumagai and Oba's correction, with r²SCAN's static permittivity and its slope in the strain. Their dipoles take the band edge's own slope, in place of the program's estimated offset. A barrier is a plain difference of energies.", "known_error": "This kind missed its check against measurements. The main methods missed five measured migration volumes, all small, by 93% of their mean size on average. Only one was in a host with a gap, germanium, where r²SCAN has the right sign but over twice the size. No saddle's anisotropy was checked. A migration volume can depend on the supercell's size, mostly in oxides and Ge. In r²SCAN a larger supercell changed 13 of 77 migration volumes by over 10% and 0.5 Å³, with a median of 19% among those. Ten of them were among the 32 in oxides, and two among the five in Ge.", "definitions": "Strain and stress are positive in tension. The conventional cell's a lies along x and its b in the plane of x and y, and tensors are listed as xx, yy, zz, yz, xz and xy. The elastic dipole is minus the formation energy's slope in the strain, with the atoms' chemical potentials fixed. The relaxation volume is that energy's slope in the pressure, where 1 Å³ is 6.24 meV/GPa. It's the crystal's change of volume at a fixed number of sites. An atom's listed neighbours are only its nearest, and may leave out bonds that are over about a tenth longer. So these volumes and the series leave out the new site that a vacancy's atom may take elsewhere, which its formation volume and enthalpy would include. A charged defect's values depend on where its electrons go, and have the Fermi level tied to the valence band's top unless they name the conduction band. Where a strain splits either edge, dipoles and slopes take its mean. The barrier is the saddle's energy over the lowest form's, which needn't lie beside it, and leaves out the defect's formation. The migration dipole is the saddle's less the mean over the lowest form's orientations, and a positive migration volume means that pressure raises the barrier. Under biaxial strain the crystal is a film on the named plane with a free face, and under uniaxial stress a bar along the named direction with free sides, both by linear elasticity. Slopes are for the printed orientation under each equivalent plane or direction. The series takes at each sign the one that lowers the energy most, as if the defect could turn, and does so for the form and the saddle separately, so it gives the easiest copy of this hop, which needn't be enough for long-range travel. The barrier's slopes hold only while a strain splits the lowest form's orientations by less than kT.", "notes": ["Another saddle on the path lay within 0.15 eV of this one, and could become the highest under strain.", "Another form lay within 0.15 eV of the lowest, and could fall below it under strain.", "Another path's top lay within 0.15 eV of this saddle, and could come lower under strain.", "This charge needn't be the stable one at a given Fermi level.", "All the methods share a supercell and k-point that needn't have the host's symmetry. Where an unpaired electron has nearly equal orbitals to choose from, that can pick one or turn the dipole."], "host_crystal": {"space_group": "Fm-3m", "a_b_c_Å": {"r²SCAN": [4.204, 4.204, 4.204], "HSE06": [4.202, 4.202, 4.202], "PBEsol": [4.215, 4.215, 4.215]}, "volume_per_atom_Å3": {"r²SCAN": 9.29, "HSE06": 9.27, "PBEsol": 9.36}, "bulk_modulus_GPa": {"r²SCAN": 167, "HSE06": 167, "PBEsol": 157}, "elastic_constants_in_r²SCAN_GPa": {"C11": 310, "C12": 95, "C44": 157}, "band_gap_eV": {"r²SCAN": 5.69, "HSE06": 6.55, "PBEsol": 4.62}, "gap_under_pressure_meV_per_GPa": {"r²SCAN": 61.2, "HSE06": 64.5, "PBEsol": 61.0}}, "lowest_form": {"charge": -2, "net_spin_μB": 2, "structure_in_r²SCAN": {"point_group_within_0.04_Å": "4mm", "in_words": "One Ni has 6 O at 1.99 to 2.13 Å, and lies on a site of Mg, which in the perfect crystal has 6 neighbours at a mean 2.10 Å. A site of Mg, which in the perfect crystal has 6 neighbours at a mean 2.10 Å, is empty, with 6 O at 2.24 Å from its middle. The largest moments, in μB, are 1.63 on Ni.", "nearest_atoms_Å": ["Ni 0.00 0.00 -2.11", "O 0.00 0.00 -0.13", "O 0.00 0.00 -4.22", "O -2.12 0.00 -2.10", "O 0.00 2.13 -2.10", "O 0.00 -2.13 -2.10", "O 2.13 0.00 -2.10", "O 0.00 2.24 2.11", "O 0.00 0.00 4.35", "O 0.00 -2.24 2.11", "O 2.24 0.00 2.11", "O -2.24 0.00 2.11"]}, "Bader_charges_and_volumes_in_r²SCAN": "Ni +1.19 e and 8.7 Å³; the perfect host's Mg +1.74 e and 4.4 Å³; the perfect host's O -1.74 e and 14.1 Å³", "elastic_dipole_eV": {"r²SCAN": [3.9, 3.9, 3.2, 0.0, 0.0, 0.0], "HSE06": [4.5, 4.5, 3.9, 0.0, 0.0, 0.0], "PBEsol": [3.0, 3.0, 2.2, 0.0, 0.0, 0.0]}, "relaxation_volume_Å3": {"r²SCAN": 3.5, "HSE06": 4.1, "PBEsol": 2.8}, "relaxation_volume_with_the_Fermi_level_at_the_conduction_band_Å3": {"r²SCAN": -16.1, "HSE06": -16.5, "PBEsol": -16.7}}, "saddle": {"charge": -2, "net_spin_μB": 2, "structure_in_r²SCAN": {"point_group_within_0.04_Å": "mm2", "in_words": "One Ni lies between the sites, with 2 O at 1.81 Å and 2 Mg at 2.47 Å. A site of Mg, which in the perfect crystal has 6 neighbours at a mean 2.10 Å, is empty, with 6 O at 2.09 to 2.33 Å from its middle. A second has the same distances. The host's other largest moves are O by 0.31 Å and O by 0.31 Å. The largest moments, in μB, are 1.65 on Ni.", "nearest_atoms_Å": ["Ni 0.00 0.00 0.17", "O -1.27 1.27 -0.07", "O 1.27 -1.27 -0.07", "O -0.99 -0.99 2.00", "O 0.98 0.98 2.00", "O 1.02 1.02 -2.25", "O -1.02 -1.02 -2.24", "O 3.29 1.04 -0.09", "O -1.04 -3.30 -0.09", "O -3.30 -1.04 -0.09", "O 1.04 3.30 -0.09", "Mg -1.12 1.12 2.07", "Mg 1.12 -1.12 2.07"]}, "Bader_charges_and_volumes_in_r²SCAN": "Ni +1.14 e and 10.9 Å³", "elastic_dipole_eV": {"r²SCAN": [11.4, 11.4, 4.6, 0.0, 0.0, -6.6], "HSE06": [12.0, 12.0, 5.7, 0.0, 0.0, -6.7], "PBEsol": [10.4, 10.4, 4.2, 0.0, 0.0, -5.6]}, "relaxation_volume_Å3": {"r²SCAN": 8.8, "HSE06": 9.5, "PBEsol": 8.4}, "relaxation_volume_with_the_Fermi_level_at_the_conduction_band_Å3": {"r²SCAN": -10.8, "HSE06": -11.2, "PBEsol": -11.1}}, "hop": {"largest_moves_between_its_ends": "Ni by (2.0, 2.0, 0.0) Å", "barrier_eV": {"r²SCAN": 2.05, "HSE06": 2.02, "PBEsol": 1.93}, "migration_dipole_eV": {"r²SCAN": [7.7, 7.7, 0.9, 0.0, 0.0, -6.6], "HSE06": [7.7, 7.7, 1.4, 0.0, 0.0, -6.7], "PBEsol": [7.6, 7.6, 1.4, 0.0, 0.0, -5.6]}, "migration_volume_Å3": {"r²SCAN": 5.2, "HSE06": 5.4, "PBEsol": 5.6}, "slopes_of_the_barrier": {"meV_per_%_of_biaxial_strain": {"(0 0 1)": {"r²SCAN": -148, "HSE06": -145, "PBEsol": -143}, "(0 1 0), (1 0 0)": {"r²SCAN": -39, "HSE06": -42, "PBEsol": -43}}, "meV_per_%_of_strain_under_uniaxial_stress": {"[1 1 0]": {"r²SCAN": -1, "HSE06": 1, "PBEsol": -8}, "[1 -1 0]": {"r²SCAN": -140, "HSE06": -139, "PBEsol": -127}, "[1 0 -1], [0 1 1], [1 0 1], [0 1 -1]": {"r²SCAN": -19, "HSE06": -20, "PBEsol": -20}}}, "classical_rates_with_an_assumed_prefactor_of_1e13_per_s": {"at_400_°C": {"log10_of_hops_per_s": {"r²SCAN": -2.4, "HSE06": -2.1, "PBEsol": -1.4}, "factor_at_1_GPa_of_pressure": {"r²SCAN": 0.57, "HSE06": 0.56, "PBEsol": 0.54}, "range_of_the_methods_in_decades": 0.9}}}, "agreement_of_the_methods": "Each of the defect's volumes and slopes has 3 methods. Of the 9 that aren't close to zero, they agree on every sign, and their range is a median 8% of the largest size.", "series_in_r²SCAN": {"hydrostatic_pressure": {"volume_change_%": [-1.5, 0.0, 1.5], "pressure_GPa": [2.58, 0.0, -2.42], "lowest_form": {"mean_distance_from_Ni_to_its_6_nearest_O_Å": [2.091, 2.1, 2.109], "mean_distance_from_an_empty_site_of_Mg_to_its_neighbours_Å": [2.225, 2.24, 2.256]}, "saddle": {"mean_distance_from_Ni_to_its_2_nearest_O_Å": [1.807, 1.814, 1.821], "mean_distance_from_an_empty_site_of_Mg_to_its_neighbours_Å": [2.221, 2.235, 2.248]}, "barrier_eV": [2.135, 2.053, 1.971]}, "biaxial_strain_on_(0 0 1)_unless_another_is_named": {"strain_%": [-2.0, -1.0, 0.0, 1.0, 2.0], "stress_GPa": [-7.88, -3.7, 0.0, 3.26, 6.12], "volume_change_per_unit_strain": 1.39, "lowest_form": {"plane": ["(0 1 0)", "(0 1 0)", null, "(0 0 1)", "(0 0 1)"], "mean_distance_from_Ni_to_its_6_nearest_O_Å": [2.085, 2.093, 2.1, 2.11, 2.121], "mean_distance_from_an_empty_site_of_Mg_to_its_neighbours_Å": [2.211, 2.226, 2.24, 2.254, 2.269]}, "saddle": {"plane": ["(0 1 0)", "(0 1 0)", null, "(0 0 1)", "(0 0 1)"], "mean_distance_from_Ni_to_its_2_nearest_O_Å": [1.809, 1.811, 1.814, 1.826, 1.839], "mean_distance_from_an_empty_site_of_Mg_to_its_neighbours_Å": [2.208, 2.222, 2.235, 2.246, 2.257]}, "barrier_eV": [2.109, 2.088, 2.053, 1.917, 1.792]}, "uniaxial_stress_along_[1 1 0]_unless_another_is_named": {"strain_%": [-1.0, 0.0, 1.0], "stress_GPa": [-3.4, 0.0, 3.19], "volume_change_per_unit_strain": 0.66, "lowest_form": {"direction": ["[1 0 -1]", null, "[1 1 0]"], "mean_distance_from_Ni_to_its_6_nearest_O_Å": [2.096, 2.1, 2.105], "mean_distance_from_an_empty_site_of_Mg_to_its_neighbours_Å": [2.233, 2.24, 2.247]}, "saddle": {"direction": ["[1 1 0]", null, "[1 -1 0]"], "mean_distance_from_Ni_to_its_2_nearest_O_Å": [1.812, 1.814, 1.824], "mean_distance_from_an_empty_site_of_Mg_to_its_neighbours_Å": [2.229, 2.235, 2.239]}, "barrier_eV": [2.056, 2.053, 1.921]}}, "run_times": ["r²SCAN relaxation and search for lower states of the perfect supercell, in the DFT code (160 atoms): 104 s on 8 vCPUs (AMD EPYC).", "r²SCAN relaxation and search for lower states, in the DFT code (159 atoms): 350 s on 8 vCPUs (Intel Xeon).", "r²SCAN relaxations and searches for lower states under strain of the perfect supercell, in the DFT code, 6 runs (160 atoms): 143 to 324 s each on 8 vCPUs (AMD EPYC).", "r²SCAN relaxations and searches for lower states under strain, in the DFT code (159 atoms): 2,010 s on 8 vCPUs (Intel Xeon).", "r²SCAN saddle search and search for lower states, in the DFT code (159 atoms): 5,965 s on 8 vCPUs (Intel Xeon).", "r²SCAN saddle searches and searches for lower states under strain, in the DFT code (159 atoms): 1,831 s on 8 vCPUs (AMD EPYC).", "HSE06 relaxation and search for lower states of the perfect supercell, in the DFT code (160 atoms): 27 s on one H100.", "HSE06 relaxation and search for lower states, in the DFT code (159 atoms): 26 s on one H100.", "HSE06 saddle search and search for lower states, in the DFT code (159 atoms): 30 s on one H100.", "PBEsol relaxation and search for lower states of the perfect supercell, in the DFT code (160 atoms): 60 s on 8 vCPUs (AMD EPYC).", "PBEsol relaxation and search for lower states, in the DFT code (159 atoms): 321 s on 8 vCPUs (Intel Xeon).", "PBEsol saddle search and search for lower states, in the DFT code (159 atoms): 156 s on 8 vCPUs (AMD EPYC)."]}